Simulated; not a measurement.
{"formula": "Na4CdH6", "space_group": "Cc", "property": "spin–orbit splittings at the band edges", "method": {"name": "r²SCAN with spin–orbit coupling", "program": "dft", "known_error": "In our tests on 11 semiconductors with no atom heavier than tellurium, r²SCAN's split-off energies were typically 5% under the measured ones (in Carrier and Wei, arXiv:cond-mat/0403409), while its gaps are usually too narrow, and its spin splittings have had only one test against measurement (Sakano et al., arXiv:1205.3005)."}, "notes": ["The bands, and so the gap, were made self-consistent with spin–orbit coupling, with no atom moved.", "Coordinates of k are in the reciprocal axes of the conventional cell.", "The remaining notes are on the crystal's structure and ground state.", "The gap in r²SCAN is typically 20 to 30% too narrow, by our tests."], "values": {"r²SCAN_gap_without_the_coupling_eV": 4.46, "r²SCAN_gap_with_the_coupling_eV": 4.45, "valence_top_at": "near k = (0.83, 0.31, −0.17)", "conduction_bottom_at": "Γ", "valence_spin_splitting_meV": 17, "conduction_spin_splitting_meV": 0, "conduction_spin_splitting_coefficient_α_eV_Å": "under 0.05"}, "structure": {"cell": {"a": 11.107, "b": 6.164, "c": 11.318, "beta": 113.04}, "sites": [["Na", "4a", 0, 0.1167, 0], ["Na", "4a", 0.0401, 0.375, 0.2988], ["Na", "4a", 0.2167, 0.3005, 0.6282], ["Na", "4a", 0.3385, 0.1199, 0.9729], ["Cd", "4a", 0.2841, 0.2344, 0.2352], ["H", "4a", 0.0241, 0.2348, 0.4734], ["H", "4a", 0.201, 0.0012, 0.764], ["H", "4a", 0.2137, 0.291, 0.0628], ["H", "4a", 0.2429, 0.4785, 0.3073], ["H", "4a", 0.3954, 0.1899, 0.5972], ["H", "4a", 0.4588, 0.21, 0.3064]], "relaxed_in": "r²SCAN", "starting_structure": "a calculated one from the Alexandria database"}, "ground_state": {"method": "r²SCAN", "program": "dft", "energy_above_hull_meV_per_atom": 43, "magnetic_order": "none"}, "notes_on_the_results": {"notes": ["Without the coupling, neither edge is a threefold level that lies clear of the other bands, so no split-off energy is given.", "Spins at the valence edge: the band's two branches lie 17 meV apart. The edge is a valley away from the k-points at which time reversal makes them meet, so it has no linear coefficient. Of such points the band comes nearest to the edge at the zone-boundary point k = (0.5, 0.5, 0), 98 meV lower, near which its branches part by 2αk, with α of 0.09 eV Å roughly along [1 −3 1] and next to nothing across it.", "Spins at the conduction edge: the band's two branches lie within 1 meV of each other. Near Γ they have no splitting that is linear in k, or one with a coefficient under 0.05 eV Å. The fit gives about 0.015, which is too small to be resolved here."]}, "run_times": {"this_property": ["r²SCAN+SOC single point with band energies (22 atoms, 24 k-points, with a search for the band edges over many further k-points): 54 s on 16 vCPUs (Intel Xeon)."]}}